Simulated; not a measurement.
{"formula": "Ba2EuO4", "space_group": "I4/mmm", "property": "relaxed structure and formation energy", "method": {"name": "r²SCAN", "program": "dft", "known_error": "On oxides and halides in our tests, it missed measured formation enthalpies by 0.07 eV per atom and volumes by 1% on average. Its competing phases and elements may have used any of our builds. Put on one zero, their energies agreed within 0.13 meV per atom in nine of ten, but about one magnetic run in fifty ended in another state."}, "notes": ["A learned potential took the relaxation's first steps, and DFT finished it. No distortion of lower symmetry was looked for, except any that an order of spins or orbitals brings, so the crystal may be unstable against one.", "The hull is built from a list of measured and predicted phases of these elements, in the same method. Most of those were relaxed by a learned potential and then loosely by DFT, which in a few left the potential's cell as it was.", "The states at the Fermi level are averaged over about 0.1 eV.", "A label such as O1 counts that element's sites, in the structure's order.", "The formation energy is relative to bcc Ba, distorted bcc Eu (antiferromagnetic in r²SCAN) and O₂ molecules.", "Our list of phases has no other structure of this formula, so none was compared.", "r²SCAN puts Eu's filled 4f levels too high, which narrows the gap of a compound of divalent Eu or closes it, and its volume can be 5% too small. It also binds trivalent Eu too weakly, by about 0.6 eV for each Eu atom beyond its usual error, in our test against measurement.", "Without a U, r²SCAN can turn an insulating oxide or halide with moments into a metal.", "r²SCAN can choose the wrong magnetic order in a metal."], "caution": "Some of these results are doubtful; see the notes after them.", "structure": {"cell": {"a": 4.389, "c": 13.392}, "sites": [["Ba", "4e", 0, 0, 0.3548], ["Eu", "2a", 0, 0, 0], ["O", "4c", 0, 0.5, 0], ["O", "4e", 0, 0, 0.1658]], "relaxed_in": "r²SCAN", "before_relaxation": {"source": "a calculated one from the Alexandria database", "space_group": "I4/mmm", "cell": {"a": 4.44, "c": 13.545}, "sites": [["Ba", "4e", 0, 0, 0.356], ["Eu", "2a", 0, 0, 0], ["O", "4c", 0, 0.5, 0], ["O", "4e", 0, 0, 0.1664]]}}, "values": {"formation_energy_eV_per_atom": -2.748, "energy_above_hull_meV_per_atom": 16, "cohesive_energy_eV_per_atom": 5.26, "band_gap_eV": 0.0, "states_at_fermi_level_per_eV_per_atom": 0.15, "unenhanced_sommerfeld_coefficient_mJ_per_K2_per_mol_of_atoms": 0.36, "density_g_per_cm3": 6.32, "volume_Å3_per_atom": 18.43, "magnetic_order": "ferromagnetic", "kind_of_order_is_decided_in_this_method": false, "net_moment_μB_per_formula_unit": 5.0, "dimensions_of_bonding": 3, "is_polar": false, "nearest_neighbours_Å": {"Eu–O": 2.19, "Ba–O": 2.53}, "neighbours": {"Ba": "9 O (1 at 2.53, 4 at 2.93 and 4 at 3.12 Å)", "Eu": "6 O (4 at 2.19 and 2 at 2.22 Å) [EuO₆ octahedron]", "O1": "2 Eu at 2.19 Å (180° apart) and 4 Ba at 2.93 Å", "O2": "1 Eu at 2.22 Å and 5 Ba (1 at 2.53 and 4 at 3.12 Å)"}, "shortest_distances_of_other_pairs_Å": {"Ba–Eu": 3.66, "Ba–Ba": 3.89}, "lowest_mixture_of_other_formulas": [{"formula": "BaEu2O4", "space_group": "Pnma", "share_of_atoms": 0.5, "formation_energy_eV_per_atom": -3.057, "structure_is_from": "the Materials Project"}, {"formula": "BaO", "space_group": "Fm-3m", "share_of_atoms": 0.286, "formation_energy_eV_per_atom": -2.759, "structure_is_from": "the Materials Project"}, {"formula": "BaO2", "space_group": "I4/mmm", "share_of_atoms": 0.214, "formation_energy_eV_per_atom": -2.087, "structure_is_from": "the Materials Project"}], "energy_above_that_mixture_meV_per_atom": 16}, "notes_on_the_results": {"notes": ["Through its 9 O, Ba shares faces with 5 Ba and 4 Eu, edges with 4 Ba, and corners with 8 Ba and 1 Eu. Through its 6 O, Eu shares faces with 8 Ba, and corners with 2 Ba and 4 Eu (Eu–O–Eu 180°).", "The relaxed crystal is itself among the listed phases, one from Alexandria.", "Its Eu has a moment of about 6 μB, which marks it as trivalent, or nearly so. The real trivalent ion has no moment in its ground state, since its orbital moment, which is left out here, cancels its spin. r²SCAN also puts its one empty majority-spin 4f level at or just above the Fermi level, which closes any real gap or makes it far too narrow.", "The magnetic order is undecided, since the lowest states are too close to rank with confidence.", "Its electrons could fill whole bands, but these overlap the next by at least 1.38 eV."]}, "run_times": {"relaxation_and_ground_state": ["The learned potential PET-OMat, first guess at the structure, which DFT may not use (7 atoms): 8 s on 4 vCPUs (AMD EPYC).", "r²SCAN single point, 4 runs (7 atoms, spin-polarised): from 8 s (147 k-points, light settings) to 19 s (8×8×8 k-mesh, light settings) on 4 vCPUs (AMD EPYC), summing to 49 s.", "r²SCAN relaxation (7 atoms, 288 k-points, spin-polarised, 6 steps): 11 s on 16 vCPUs (Intel Xeon).", "r²SCAN single point, 6 runs (spin-polarised): from 7 s (14 atoms, 100 k-points, light settings) to 39 s (7 atoms, 784 k-points) on 4 vCPUs, summing to 2.0 min.", "r²SCAN single point, 3 runs (spin-polarised): from 16 s (14 atoms, 144 k-points, light settings) to 30 s (28 atoms, 128 k-points, light settings) on 16 vCPUs (Intel Xeon), summing to 67 s.", "r²SCAN single point with band energies (7 atoms, 784 k-points, bands at 172 k-points, spin-polarised): 28 s on 16 vCPUs (Intel Xeon).", "r²SCAN single point with band energies (7 atoms, 784 k-points, bands at 14 k-points, spin-polarised): 75 s on 4 vCPUs (Intel Xeon).", "Together these used 45 vCPU-minutes."]}}